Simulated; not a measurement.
{"formula": "KBH4", "space_group": "P4_2/nmc", "property": "surface energy and band edges", "of": {"face": "(1 1 0)", "termination": "2 H, with KB at 0.71 Å beneath it as cut"}, "method": {"name": "r²SCAN on a slab, with HSE06 for the band edges that are marked so", "program": "dft", "known_error": "In our tests on ten faces, ionisation energies were on average 0.4 eV off in HSE06 and 0.8 in r²SCAN, and up to 1.1 and 1.7 too low (MgO), and seven faces' affinities 0.3 and 0.4 eV off on average, and up to 0.9 and 1.2; the surface energy is untested."}, "notes": ["The cut breaks 18.5 K–H (2.79 Å) bonds per nm², for the two new faces together.", "The slab is bare and stoichiometric. A learned potential (PET-OMat) chose its cut and starting positions, from which r²SCAN relaxed it, with its middle held. A reconstruction may have been missed.", "The remaining notes are on the crystal's structure and ground state.", "The gap in r²SCAN is typically 20 to 30% too narrow, by our tests."], "caution": "Some of these results are doubtful; see the notes after them.", "structure": {"origin_choice": 2, "cell": {"a": 4.676, "c": 6.555}, "sites": [["K", "2a", 0.75, 0.25, 0.75], ["B", "2b", 0.75, 0.25, 0.25], ["H", "8g", 0.25, 0.5362, 0.6423]], "relaxed_in": "r²SCAN", "starting_structure": "a measured one, of the deuterated compound, from the Crystallography Open Database", "slab": {"atoms": 72, "thickness_A": 19.8, "surface_cell": {"a": 6.56, "b": 6.61, "gamma": 90.0}}}, "values": {"surface_energy_J_per_m2": 0.13, "ionisation_energy_eV": 7.09, "electron_affinity_eV": 0.55, "ionisation_energy_hse06_eV": 7.67, "electron_affinity_hse06_eV": 0.27, "tensile_surface_stress_averaged_over_directions_N_per_m": 0.3, "outer_atoms_move_out_from_slab_middle_A": {"H": 0.02}}, "ground_state": {"method": "r²SCAN", "program": "dft", "energy_above_hull_meV_per_atom": 0, "magnetic_order": "none"}, "notes_on_the_results": {"notes": ["The face is weakly bound and r²SCAN lacks long-range dispersion forces, so its surface energy may be too low.", "The gap is wider than any in our tests, so the band edges may be off by more than in those."]}, "run_times": {"this_property": ["The learned potential PET-OMat, first guess at the structure, which DFT may not use (12 atoms): 13 s on 4 vCPUs (AMD EPYC).", "The learned potential PET-OMat, screening and relaxations of candidate slabs, 3 runs (at most 128 atoms): from 39 s (1 face) to 6.8 min (12 faces) on 16 vCPUs (AMD EPYC), summing to 8.5 min.", "r²SCAN relaxation in a fixed cell, 6 runs (cell with vacuum): from 8 s (24 atoms, 16 k-points, 3 steps) to 15 s (60 atoms, 12 k-points, 3 steps) on 16 vCPUs (AMD EPYC), summing to 64 s.", "r²SCAN single point, 4 runs (cell with vacuum): from 6 s (36 atoms, 20 k-points) to 18 s (72 atoms, 16 k-points) on 16 vCPUs (AMD EPYC), summing to 47 s.", "r²SCAN single point, 8 runs: from 5 s (12 atoms, 128 k-points) to 17 s (48 atoms, 4 k-points, cell with vacuum) on 4 vCPUs (AMD EPYC), summing to 79 s.", "r²SCAN single point with band energies, 3 runs (cell with vacuum): from 12 s (36 atoms, 25 k-points, bands at 28 k-points) to 29 s (72 atoms, 16 k-points, bands at 16 k-points) on 16 vCPUs (AMD EPYC), summing to 66 s.", "r²SCAN single point with band energies, 2 runs (12 atoms, bands at 1 k-point): 5 s (32 k-points) and 5 s (64 k-points) on 4 vCPUs (AMD EPYC).", "HSE06 single point with band energies (12 atoms, 32 k-points, bands at 2 k-points): 9 s on 16 vCPUs (AMD EPYC).", "HSE06 single point, 3 runs (cell with vacuum): from 8 s (24 atoms, 9 k-points) to 21 s (48 atoms, 4 k-points) on 16 vCPUs (AMD EPYC), summing to 42 s.", "Together these used 3.4 vCPU-hours.", "These runs were for 3 cuts of its faces together."]}}